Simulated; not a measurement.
{"formula": "CsRbCa2P2", "space_group": "P4mm", "property": "effective masses", "method": {"name": "r²SCAN+rVV10 without spin–orbit coupling or phonons, as the bare bands' conductivity masses, averaged over each edge's carriers at 300 K", "program": "The DFT code and BoltzTraP2 26.3.1", "known_error": "In our tests against HSE06 with spin–orbit coupling, r²SCAN's mean masses were 8% off for the electrons of 12 semiconductors and 13% off for the holes of nine, which were mostly too light."}, "notes": ["A carrier's mass is the harmonic mean over directions.", "The distance to the next band is the least at one k-point, among the states within 0.1 eV of the edge.", "The remaining notes are on the crystal's structure and ground state.", "The gap in r²SCAN+rVV10 is typically 20 to 30% too narrow, by our tests."], "values": {"electron_mass_mₑ": 0.34, "electron_masses_by_direction_mₑ": {"in the ab plane": 0.3, "along c": 0.44}, "electron_density_of_states_mass_mₑ": 0.34, "effective_density_of_conduction_states_at_300_K_per_cm3": 5e+18, "conduction_bottom_at": "Γ", "distance_to_the_next_conduction_band_eV": 0.02, "hole_mass_mₑ": 1.1, "hole_masses_by_direction_mₑ": {"in the ab plane": 2.5, "along c": 0.53}, "hole_density_of_states_mass_mₑ": 1.3, "effective_density_of_valence_states_at_300_K_per_cm3": 3.9e+19, "valence_top_at": "M", "distance_to_the_next_valence_band_eV": 0.12}, "structure": {"cell": {"a": 5.036, "c": 7.876}, "sites": [["Cs", "1a", 0, 0, 0], ["Rb", "1b", 0.5, 0.5, 0.2498], ["Ca", "2c", 0.5, 0, 0.6233], ["P", "1a", 0, 0, 0.4459], ["P", "1b", 0.5, 0.5, 0.8022]], "relaxed_in": "r²SCAN+rVV10", "starting_structure": "a calculated one from the Open Quantum Materials Database"}, "ground_state": {"method": "r²SCAN+rVV10", "program": "dft", "energy_above_hull_meV_per_atom": 4, "magnetic_order": "none"}, "run_times": {"this_property": ["r²SCAN+rVV10 single point with band energies, 2 runs (6 atoms, 75 k-points): 11 s (bands at 39 k-points) and 11 s (bands at 76 k-points) on 4 vCPUs (AMD EPYC).", "r²SCAN+rVV10 single point with band energies, 4 runs (6 atoms, 75 k-points): from 5 s (bands at 150 k-points) to 10 s (bands at 320 k-points) on 16 vCPUs (AMD EPYC), summing to 29 s.", "BoltzTraP2, band interpolation and Boltzmann transport (6 atoms, 6 bands, 392 irreducible k-points): 11 s on 4 vCPUs (AMD EPYC).", "Together these used 9.9 vCPU-minutes."]}}